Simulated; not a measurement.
{"formula": "Rb2SrSn2Te4", "space_group": "C2/m", "property": "Bader charges", "method": {"name": "r²SCAN+rVV10, with Bader's analysis of the density", "program": "our DFT code", "known_error": "In our tests on over 100 crystals, our DFT code's and VASP's mean charges of an element differed by 0.01 e in the median, and by about 0.3 e at most, in perchlorates, where our DFT code's match a calculation with all the electrons."}, "notes": ["Sites are numbered by element in the order of the structure's list, and are given only where an element's atoms differ by 0.05 e or more.", "A Bader charge is not an oxidation state: in a salt it's usually smaller, and in an alloy it also counts how the atoms share the space.", "Our own script averages the atoms' charges, and gives any maximum of the density on a bond between two like atoms of a non-metal or metalloid to those atoms.", "The values leave out spin–orbit coupling.", "The remaining notes are on the crystal's structure and ground state.", "Without spin–orbit coupling, a narrow gap in r²SCAN+rVV10 of a compound of Sb, Te, Hg or Tl can be too wide as well as too narrow."], "values": {"mean_charges_e": {"Rb": 0.79, "Sr": 1.47, "Sn": 0.51, "Te": -1.01}, "charges_of_unlike_sites_e": {"Te1": -0.91, "Te2": -1.11}, "mean_basin_volumes_Å3": {"Rb": 29.5, "Sr": 20.5, "Sn": 28.1, "Te": 51.1}}, "structure": {"cell": {"a": 18.611, "b": 4.457, "c": 9.329, "beta": 118.39}, "sites": [["Rb", "4i", 0.1145, 0, 0.5457], ["Sr", "2a", 0, 0, 0], ["Sn", "4i", 0.2962, 0, 0.946], ["Te", "4i", 0.197, 0, 0.2618], ["Te", "4i", 0.4568, 0, 0.2148]], "relaxed_in": "r²SCAN+rVV10", "starting_structure": "a calculated one from the Alexandria database"}, "ground_state": {"method": "r²SCAN+rVV10", "program": "our DFT code", "energy_above_hull_meV_per_atom": 7, "magnetic_order": "none"}, "run_times": {"this_property": ["Our DFT code, r²SCAN+rVV10 single point with Bader charges (9 atoms, 135 k-points): 18 s on 16 vCPUs (Intel Xeon)."]}}